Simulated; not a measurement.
{"formula": "YSbS", "space_group": "P4/nmm", "property": "relaxed structure and formation energy", "method": {"name": "r²SCAN", "program": "dft", "known_error": "On compounds other than oxides and halides in our tests, it missed measured formation enthalpies by 0.06 eV per atom and volumes by 1.6% on average. Its competing phases and elements may have used any of our builds. Put on one zero, their energies agreed within 0.13 meV per atom in nine of ten, but about one magnetic run in fifty ended in another state."}, "notes": ["A learned potential took the relaxation's first steps, and DFT finished it. No distortion of lower symmetry was looked for, except any that an order of spins or orbitals brings, so the crystal may be unstable against one.", "The values with spin–orbit coupling rest on a further run, with no atom moved. All the others leave it out.", "The hull is built from a list of measured and predicted phases of these elements, in the same method. Most of those were relaxed by a learned potential and then loosely by DFT, which in a few left the potential's cell as it was.", "In our tests the cohesive energies of 22 transition metals missed by 0.4 eV per atom on average, and a compound carries its elements' errors in proportion.", "The states at the Fermi level are averaged over about 0.1 eV.", "The formation energy is relative to hcp Y (ferromagnetic in r²SCAN, unlike the real metal; the moments lower that metal by about 40 meV per Y atom), rhombohedral Sb and orthorhombic S₈.", "Our list of phases has no other structure of this formula, so none was compared."], "structure": {"origin_choice": 2, "cell": {"a": 4.07, "c": 8.654}, "sites": [["Y", "2c", 0.25, 0.25, 0.3076], ["Sb", "2a", 0.75, 0.25, 0], ["S", "2c", 0.25, 0.25, 0.6251]], "relaxed_in": "r²SCAN", "before_relaxation": {"source": "a calculated one from the Alexandria database", "space_group": "P4/nmm", "origin_choice": 2, "cell": {"a": 4.087, "c": 8.669}, "sites": [["Y", "2c", 0.25, 0.25, 0.3083], ["Sb", "2a", 0.75, 0.25, 0], ["S", "2c", 0.25, 0.25, 0.6261]]}}, "values": {"formation_energy_eV_per_atom": -1.602, "energy_above_hull_meV_per_atom": 47, "cohesive_energy_eV_per_atom": 4.81, "band_gap_eV": 0.0, "states_at_fermi_level_per_eV_per_atom": 0.07, "unenhanced_sommerfeld_coefficient_mJ_per_K2_per_mol_of_atoms": 0.17, "density_g_per_cm3": 5.62, "volume_Å3_per_atom": 23.9, "magnetic_order": "none", "formation_energy_with_spin_orbit_eV_per_atom": -1.601, "band_gap_with_spin_orbit_eV": 0.0, "states_at_fermi_level_with_spin_orbit_per_eV_per_atom": 0.07, "dimensions_of_bonding": 3, "is_polar": false, "nearest_neighbours_Å": {"Y–S": 2.75, "Sb–Sb": 2.88}, "neighbours": {"Y": "5 S (1 at 2.75 and 4 at 2.94 Å) and 4 Sb at 3.35 Å", "Sb": "4 Sb at 2.88 Å and 4 Y at 3.35 Å", "S": "5 Y (1 at 2.75 and 4 at 2.94 Å) [SY₅ square pyramid]"}, "lowest_mixture_of_other_formulas": [{"formula": "Y2S3", "space_group": "Ia-3", "share_of_atoms": 0.556, "formation_energy_eV_per_atom": -2.408, "structure_is_by_analogy": true}, {"formula": "YSb", "space_group": "Fm-3m", "share_of_atoms": 0.222, "formation_energy_eV_per_atom": -1.399, "structure_is_from": "the Materials Project"}, {"formula": "Sb", "share_of_atoms": 0.222}], "energy_above_that_mixture_meV_per_atom": 47}, "notes_on_the_results": {"notes": ["Through its 5 S, Y shares edges with 8 Y, and corners with 4 Y (Y–S–Y 157°). That count leaves out Sb.", "The Y₂S₃ in the mixture lies 9 meV per atom below a measured form, which is in space group P2_1/m (COD 4030479).", "The relaxed crystal is itself among the listed phases, one built by analogy with a form of SmSbS.", "No lower state came from starting with parallel spins.", "It has no gap, as the valence and conduction bands overlap, by at least 0.31 eV.", "With spin–orbit coupling it has no gap, as the valence and conduction bands overlap by at least 0.26 eV. Without it there is none, as they overlap by at least 0.31 eV. The two overlaps come from different k-points, so a change in them needn't all be the coupling's."]}, "run_times": {"relaxation_and_ground_state": ["The learned potential PET-MAD, first guess at the structure, which DFT may not use (6 atoms): 18 s on 4 vCPUs (Intel Xeon).", "r²SCAN single point, 6 runs (6 atoms): from 6 s (216 k-points, light settings) to 13 s (512 k-points) on 4 vCPUs (Intel Xeon), summing to 61 s.", "r²SCAN relaxation (6 atoms, 128 k-points, 6 steps): 15 s on 4 vCPUs (Intel Xeon).", "r²SCAN relaxation (6 atoms, 576 k-points, 4 steps): 8 s on 16 vCPUs (AMD EPYC).", "r²SCAN single point with band energies, 3 runs (6 atoms, 294 k-points): from 4 s (bands at 15 k-points) to 14 s (bands at 160 k-points) on 4 vCPUs, summing to 28 s.", "r²SCAN single point with band energies (6 atoms, 294 k-points, bands at 457 k-points): 5 s on 16 vCPUs (AMD EPYC).", "r²SCAN single point with density of states (6 atoms, 128 k-points, 1,024-point k-mesh for the density of states): 13 s on 4 vCPUs (Intel Xeon).", "r²SCAN+SOC single point with density of states (6 atoms, 128 k-points, 1,024-point k-mesh for the density of states): 17 s on 16 vCPUs (AMD EPYC).", "r²SCAN+SOC single point with band energies (6 atoms, 128 k-points, bands at 11 k-points): 22 s on 4 vCPUs (Intel Xeon).", "Together these used 18 vCPU-minutes."]}}